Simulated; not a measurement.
{"formula": "YAgTe2", "space_group": "P2_1/c", "property": "orbital make-up of the electronic states", "method": {"name": "r²SCAN+rVV10, with Löwdin's projections of the states", "program": "our DFT code", "known_error": "In our tests on 61 crystals, our DFT code and VASP agreed within 0.05 eV on a centre and 1 point on a share nine times in ten, but another choice of orbitals often changes a share by 10 to 60% of itself, and typically moves a centre by 0.1 eV, or by 0.3 for an early metal's d and 0.7 for a metal's p."}, "notes": ["Our DFT code projects the states on free atoms' orbitals, made orthogonal by Löwdin's method, and our own script averages over energy, so counts and shares are approximate.", "A shell's centre is the mean energy of the middle 80% of its filled states, over all its element's atoms, and its marks are the means around their 10% and 90% points. Its count includes its share of the bonds, so a formally empty shell has one too.", "Energies are from the valence-band top, and states are counted down to −12 eV, or −17 for Y 4d, Te 5s and Te 5p. A shell may have gaps between its marks, so its centre is a mean and needn't be a level. Weight in a distant band can pull a mark far out, and the centre too.", "The shares of the highest filled and the lowest empty state are means over any states that are degenerate with them. Those within 0.3 eV can differ, since a flatter band nearby can outweigh that state.", "The rest of the states lies in shells that aren't named, such as most elements' outer s, or in no orbital, as between the atoms. Most metals' empty p shells aren't projected on, so their neighbours' counts and shares take in part of that weight.", "The d shell of Y is wide enough to take in part of the neighbours' states, so its weight in the filled states can be too high.", "These states are calculated without spin–orbit coupling, which would split Te 5p.", "The remaining notes are on the crystal's structure and ground state.", "r²SCAN+rVV10 puts Cu's and Ag's filled d levels too high, so such a compound's gap is typically 0.6 to 1.1 eV too narrow, and can close.", "With spin–orbit coupling a gap in r²SCAN+rVV10 is usually too narrow, so it needn't be nearer the real one than the gap without."], "values": {"filled_shells": {"Ag 4d": {"electrons_per_atom": 9.9, "centre_eV": -4.1, "lower_mark_eV": -4.9, "upper_mark_eV": -2.6}, "Y 4d": {"electrons_per_atom": 1.9, "centre_eV": null, "lower_mark_eV": null, "upper_mark_eV": -1.0}, "Te 5s": {"electrons_per_atom": 1.7, "centre_eV": -10.96, "lower_mark_eV": -11.3, "upper_mark_eV": -9.3}, "Te 5p": {"electrons_per_atom": 4.7, "centre_eV": -2.41, "lower_mark_eV": -4.5, "upper_mark_eV": -0.8}}, "shares_within_0.3_eV_of_the_valence_band_top_percent": {"Te 5p": 81, "Ag 4d": 9, "Y 4d": 6, "Te 5s": 1, "the rest": 3}, "shares_within_0.3_eV_of_the_conduction_band_bottom_percent": {"Y 4d": 66, "Te 5p": 14, "Ag 4d": 3, "Te 5s": 1, "the rest": 16}, "shares_of_the_highest_filled_state_percent": {"Te 5p": 83, "Ag 4d": 9, "Y 4d": 6, "the rest": 2}, "shares_of_the_lowest_empty_state_percent": {"Y 4d": 70, "Te 5p": 6, "Te 5s": 5, "Ag 4d": 1, "the rest": 17}}, "structure": {"cell": {"a": 9.191, "b": 6.198, "c": 8.689, "beta": 91.95}, "sites": [["Ag", "4e", 0.0939, 0.0438, 0.3773], ["Y", "4e", 0.3764, 0.7369, 0.3682], ["Te", "4e", 0.1482, 0.7016, 0.6091], ["Te", "4e", 0.3825, 0.2412, 0.3722]], "relaxed_in": "r²SCAN+rVV10", "starting_structure": "a calculated one from the Open Quantum Materials Database"}, "ground_state": {"method": "r²SCAN+rVV10", "program": "our DFT code", "energy_above_hull_meV_per_atom": 56, "magnetic_order": "none"}, "notes_on_the_results": {"notes": ["Part of Y 4d lies far down, among the s bands, which pull its lower mark down to −9.1 eV, and can pull its centre too, which comes out at −2.94 eV, so neither is given as a value.", "The remaining notes are on the crystal's structure and ground state.", "Another structure of this formula, one from the Materials Project in space group P-42_1m, lies 54 meV per atom below the crystal."]}, "run_times": {"this_property": ["Our DFT code, r²SCAN+rVV10 single point with density of states (16 atoms, 80 k-points, 378-point k-mesh for the density of states): 53 s on 16 vCPUs (AMD EPYC)."]}}